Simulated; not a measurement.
{"formula": "GaVO4", "space_group": "I-4", "property": "effective masses", "method": {"name": "r²SCAN without spin–orbit coupling or phonons, as the bare bands' conductivity masses, averaged over each edge's carriers at 300 K", "program": "The DFT code and BoltzTraP2 26.3.1", "known_error": "We have no test on bands as narrow as its holes', whose masses depend strongly on the functional, and whose real carriers often hop as small polarons, while in our tests the electrons' masses of 12 semiconductors were 8% off HSE06's."}, "notes": ["A carrier's mass is the harmonic mean over directions.", "The distance to the next band is the least at one k-point, among the states within 0.1 eV of the edge.", "Coordinates of k are in the reciprocal axes of the conventional cell.", "The remaining notes are on the crystal's structure and ground state.", "In our tests on thirteen oxides of pentavalent V, the gap in r²SCAN was from 13% narrower than the measured one to 30% wider, and more often wider."], "values": {"electron_mass_mₑ": 2.3, "electron_masses_by_direction_mₑ": {"in the ab plane": 2.5, "along c": 1.9}, "electron_density_of_states_mass_mₑ": 2.2, "effective_density_of_conduction_states_at_300_K_per_cm3": 7.9e+19, "conduction_bottom_at": "zone-boundary point k = (0, 0, 1)", "distance_to_the_next_conduction_band_eV": 0.38, "hole_mass_mₑ": 9.2, "hole_masses_by_direction_mₑ": {"in the ab plane": 8.3, "along c": 12}, "hole_density_of_states_mass_mₑ": 18, "effective_density_of_valence_states_at_300_K_per_cm3": 2e+21, "valence_top_at": "Γ", "distance_to_the_next_valence_band_eV": 0.0}, "structure": {"cell": {"a": 5.391, "c": 8.034}, "sites": [["Ga", "2a", 0, 0, 0], ["V", "2c", 0, 0.5, 0.25], ["O", "8g", 0.0981, 0.2597, 0.1292]], "relaxed_in": "r²SCAN", "starting_structure": "a calculated one, made by putting other elements into a structure from the Materials Project or the Crystallography Open Database and relaxing it with the learned potential PET-OMat"}, "ground_state": {"method": "r²SCAN", "program": "dft", "energy_above_hull_meV_per_atom": 37, "magnetic_order": "none"}, "notes_on_the_results": {"notes": ["Two bands meet at the valence top.", "The remaining notes are on the crystal's structure and ground state.", "The crystal lies 37 meV per atom above another structure of this formula, one built by analogy with a form of InVO₄, in space group Cmcm."]}, "run_times": {"this_property": ["r²SCAN single point with band energies, 5 runs (6 atoms, 75 k-points): from 8 s (bands at 56 k-points) to 25 s (bands at 300 k-points) on 4 vCPUs (AMD EPYC), summing to 86 s.", "BoltzTraP2, band interpolation and Boltzmann transport (6 atoms, 5 bands, 383 irreducible k-points): 9 s on 4 vCPUs (Intel Xeon).", "Together these used 6.3 vCPU-minutes."]}}